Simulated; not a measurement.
{"formula": "Zr2MnNi3", "space_group": "P6_3/mmc", "property": "a calculation that gave no result", "of": {"calculation": "magnetocrystalline anisotropy", "settings": {"functional": "r2SCAN", "self-consistent": false}}, "method": {"name": "magnetocrystalline anisotropy, for the crystal as relaxed in r²SCAN", "program": "dft"}, "notes": ["The remaining notes are on the crystal's structure and ground state.", "r²SCAN can give a metal moments that are too large, or that the real one lacks, and can choose the wrong order."], "structure": {"cell": {"a": 5.001, "c": 7.987}, "sites": [["Zr", "4f", "1/3", "2/3", 0.0615], ["Mn", "2a", 0, 0, 0], ["Ni", "6h", 0.8309, 0.6618, 0.25]], "relaxed_in": "r²SCAN", "starting_structure": "a calculated one from the Alexandria database"}, "ground_state": {"method": "r²SCAN", "program": "dft", "energy_above_hull_meV_per_atom": 47, "magnetic_order": "antiferromagnetic"}, "notes_on_the_results": {"notes": ["The anisotropy is not settled, since spin–orbit coupling cants the spins or mixes the levels too strongly for second variation to hold. Second variation gives K = 0.76 MJ/m³, which isn't given as a value. Spin–orbit coupling is added to the collinear state by second variation. In r²SCAN the spin moments within atomic spheres are Zr ±0.12; Mn ±3.23; Ni ±0.38 and ±0.29 μB. The magnetic atoms are taken to be those of Mn. The finest k-mesh has 3,456 points, with 189 empty bands and a smearing of 0.1 eV."]}, "run_times": {"this_calculation": ["r²SCAN single point with force-theorem magnetic anisotropy, 2 runs (24 atoms, 128 k-points, spin-polarised): 1.8 min and 6.7 min (1,024-point k-mesh for the non-self-consistent bands) on 16 vCPUs (AMD EPYC).", "r²SCAN single point with force-theorem magnetic anisotropy (24 atoms, 128 k-points, 3,456-point k-mesh for the non-self-consistent bands, spin-polarised): 31 min on 32 vCPUs (Intel Xeon).", "pymatgen, Ewald sums of magnetic dipoles: 1 s on 4 vCPUs (Intel Xeon).", "Together these used 19 vCPU-hours."]}}